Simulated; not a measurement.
{"formula": "Tm2Ni2In", "space_group": "Cmmm", "property": "optical response and colour of a metal", "method": {"name": "r²SCAN", "program": "our DFT code", "known_error": "In our tests on 21 metals, its reflectance near 633 nm missed the measured one by 4 percentage points in the median, but by 19 to 28 in copper, TiN and AuAl₂, and in an earlier test by 38 in VN."}, "notes": ["The spectrum is that of independent particles, without local fields or spin–orbit coupling. The free electrons' damping isn't calculated, but taken as 0.1 eV. The transitions between bands are smeared by 0.1 eV, and their lifetimes, which would smooth peaks and dips, are left out.", "A reflectance is a flat surface's at normal incidence, and the colour is that of its mirror reflection in daylight. They and ε are means over polarisations. The film is free-standing and has that mean ε, and the sunlight is AM1.5G. The sphere is far smaller than the wavelength, and a value for a range is a mean over photon energy. The dip is the lowest clear local minimum from 390 to 750 nm, and its place is only rough.", "The 4f electrons of Tm are held in the core, so every transition from or to them is missing.", "The lowest plasmon is taken as the first energy at which ε₁ rises through zero with an ε₂ under 2, or under 5 if that zero is sharp. The strongest peak of energy loss can lie far higher. Over 8 eV ε₁ often grazes zero, so the plasmon can be many eV wide, and another zero could have counted. Its energy hasn't been tested against measurement.", "The remaining notes are on the crystal's structure and ground state.", "Tm is calculated as trivalent, with its 4f electrons held in the core, so their moment and levels are left out. Its PAW file is pslibrary's, regenerated with an added f projector that was set by agreement with VASP."], "caution": "The crystal's structure or ground state is in some doubt; see the notes after the results.", "values": {"unscreened_plasma_energy_of_free_electrons_eV": 4.65, "least_unscreened_plasma_energy_over_polarisations_eV": 2.83, "polarisation_of_plasmon_and_onset": "along a", "lowest_plasmon_eV": 12.84, "interband_onset_eV": null, "reflectance_percent": {"450 nm": 49, "550 nm": 52, "633 nm": 59, "650 nm": 59}, "permittivity_at_633_nm": {"ε1": -6.3, "ε2": 16}, "dip_in_reflectance": {"wavelength_nm": 390, "reflectance_percent": 45}, "interband_ε2": {"0.5 eV": 69, "0.75 eV": 45, "1 eV": 28, "1.25 eV": 21, "1.5 eV": 23, "2 eV": 15, "3 eV": 11, "5 eV": 6.9}, "plasmonic_quality_−ε1/ε2_at_633_nm": 0.41, "colour_CIELAB": {"L*": 78, "a*": 3, "b*": 5, "C*": 5}, "sunlight_absorbed_by_an_opaque_piece_percent": 39, "daylight_through_a_10_nm_film_percent": 32, "width_of_hyperbolic_range_eV": 0.0, "absorption_of_a_small_sphere_in_water_um2_per_um3": {"400 to 700 nm": 19, "700 to 1350 nm": 5.9}, "mean_interband_ε2_from_800_to_2500_nm": 34}, "structure": {"cell": {"a": 3.85, "b": 14.049, "c": 3.574}, "sites": [["Tm", "4i", 0, 0.1394, 0], ["Ni", "4j", 0, 0.3011, 0.5], ["In", "2c", 0.5, 0, 0.5]], "relaxed_in": "r²SCAN", "starting_structure": "a calculated one from the Materials Project"}, "ground_state": {"method": "r²SCAN", "program": "our DFT code", "energy_above_hull_meV_per_atom": 0, "magnetic_order_without_4f_moments": "none"}, "notes_on_the_results": {"notes": ["The free electrons' plasma energy is 4.65 eV (5.5 along a, 2.8 along b and 5.2 along c). The plasmon is given for light polarised along a, where the crystal conducts best. That polarisation's ε₁ first rises through zero at 2.34 eV, but with an ε₂ of 13 that is too damped to count as a plasmon. The lowest zero that is sharp, or has little loss, is the plasmon at 12.84 eV.", "For light polarised along a, the ε₂ of the transitions between bands is already over 1 at 0.3 eV, the lowest energy that is looked at, so no onset is given. A clear window, in which it stays under 1 just above the plasmon, is looked for only where the plasmon lies under 5 eV.", "At 633 nm, by axis, ε is −4.7 + 15i along a, −0.02 + 15i along b and −14 + 17i along c. Depending on the polarisation, it reflects 56% along a, 49% along b and 71% along c, a contrast of 22 points.", "The absorption of a small sphere of it in water has no strong, clear peak between 0.5 and 5 eV, but rises to 78 μm² per μm³ by 5 eV. The sphere's plasmon needs ε₁ near −3.5 and a small ε₂.", "From 1.97 eV to 2.71 eV, ε₁ is negative for one polarisation and positive for another, and that is the widest of several such stretches. But to count as hyperbolic it has to be larger in size than ε₂ in both, and no such range is 0.05 eV wide. Within that stretch it comes nearest at 2.60 eV, where ε is −0.01 + 17i along a, 0.88 + 13i along b and −4.1 + 9.0i along c.", "The remaining notes are on the crystal's structure and ground state.", "Learned potentials relaxed some other structures of this formula and put them higher, and DFT didn't calculate them, so one may still be lower."]}, "run_times": {"this_property": ["Our DFT code, r²SCAN single point with independent-particle optics (5 atoms, 576 k-points, 49 empty bands): 26 min on 4 vCPUs (AMD EPYC)."]}}